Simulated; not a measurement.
{"formula": "EuTiO3Cl", "space_group": "C2/m", "property": "electronic permittivity and Born charges", "method": {"name": "HSE06 perturbation theory, with the ions held, on the structure from r²SCAN, in its magnetic order", "program": "dft", "known_error": "In our tests of HSE06 on 15 magnetic insulators, beside four in which it gave no value or didn't finish, the electronic permittivity was typically 6% from the measured one, and no crystal's mean error was much over 10%, except in two compounds of Eu, whose values were 20 and 51% too high."}, "notes": ["The indices and the reflectance, at normal incidence, hold well below the gap and above the vibrations, and the polarisability is by Clausius and Mossotti's relation. A single permittivity is a mean over directions, and the single index and the reflectance follow from the mean electronic permittivity. The principal indices are listed lowest first, and the birefringence is their spread.", "Tensors have x along a and y in the plane of a and b, and a Born tensor is that of the atom at its site's listed position, with a row for each direction of the field. An element's sites are numbered in the structure's order.", "The structure's stability wasn't tested in HSE06.", "The remaining notes are on the crystal's structure and ground state.", "r²SCAN puts Eu's filled 4f levels too high, which narrows the gap of a compound of divalent Eu or closes it, and its volume can be 5% too small. It also binds trivalent Eu too weakly, by about 0.6 eV for each Eu atom beyond its usual error, in our test against measurement.", "Beside the open 4f shell of trivalent Ce, Eu or Yb, the gap in r²SCAN usually opens at the 4f levels, and was 4 to 8 times too narrow in our tests on five oxides.", "r²SCAN can choose the wrong magnetic order, or give one to a crystal that really has none."], "caution": "Some of these results are doubtful; see the notes after them.", "values": {"electronic_permittivity": 4.14, "refractive_index": 2.04, "principal_refractive_indices": [1.974, 2.053, 2.079], "birefringence": 0.105, "reflectance_below_the_gap": 0.116, "electronic_polarisability_Å3_per_formula_unit": 11.3, "electronic_permittivity_tensor": [[4.27, 0, -0.14], [0, 4.21, 0], [-0.14, 0, 3.95]], "born_charges_e": [{"site": "Eu", "mean": 4.08, "tensor": [[3.77, 0, 0.32], [0, 4.39, 0], [-0.02, 0, 4.06]]}, {"site": "Ti", "mean": 5.15, "tensor": [[5.97, 0, -0.83], [0, 5.4, 0], [-0.33, 0, 4.09]]}, {"site": "O1", "mean": -2.66, "tensor": [[-2.09, 0, -0.25], [0, -4.35, 0], [-0.33, 0, -1.54]]}, {"site": "O2", "mean": -2.65, "tensor": [[-2.02, 0, 1.22], [0, -3.34, 0], [0.92, 0, -2.59]]}, {"site": "O3", "mean": -2.58, "tensor": [[-4.24, 0, -0.54], [0, -1.03, 0], [-0.37, 0, -2.46]]}, {"site": "Cl", "mean": -1.34, "tensor": [[-1.39, 0, 0.08], [0, -1.07, 0], [0.13, 0, -1.56]]}]}, "structure": {"cell": {"a": 9.778, "b": 3.904, "c": 10.104, "beta": 106.62}, "sites": [["Eu", "4i", 0.2209, 0, 0.2043], ["Ti", "4i", 0.3803, 0, 0.5658], ["O", "4i", 0.168, 0, 0.4389], ["O", "4i", 0.3521, 0, 0.7411], ["O", "4i", 0.4233, 0, 0.3794], ["Cl", "4i", 0.112, 0, 0.9017]], "relaxed_in": "r²SCAN", "starting_structure": "a calculated one from the Materials Project"}, "ground_state": {"method": "r²SCAN", "program": "dft", "energy_above_hull_meV_per_atom": 0, "magnetic_order": "ferromagnetic", "kind_of_order_is_decided_in_this_method": false}, "notes_on_the_results": {"notes": ["Where the gap without exact exchange is narrow or closed, as it is here, HSE06's electronic permittivity can be far off.", "The remaining notes are on the crystal's structure and ground state.", "Its Eu has a moment of about 6 μB, which marks it as trivalent, or nearly so. The real trivalent ion has no moment in its ground state, since its orbital moment, which is left out here, cancels its spin. r²SCAN also puts its one empty majority-spin 4f level at or just above the Fermi level, which closes any real gap or makes it far too narrow.", "The magnetic order is undecided, since the lowest states are too close to rank with confidence.", "The gap depends on the order: in r²SCAN and on the same k-points, another state, with opposed spins and no net moment, has a gap that is 0.06 eV wider."]}, "run_times": {"this_property": ["HSE06 single point (12 atoms, 48 k-points, spin-polarised): 68 s on 16 vCPUs (Intel Xeon).", "HSE06 DFPT permittivity and Born charges with their ground state (12 atoms, 48 k-points, further k-points of its own for the field's response, spin-polarised): 18 min on 32 vCPUs (Intel Xeon).", "Together these used 9.8 vCPU-hours."]}}